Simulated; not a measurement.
{"formula": "CeAgCd2", "space_group": "Fm-3m", "property": "a calculation that gave no result", "of": {"calculation": "magnetocrystalline anisotropy", "settings": {"functional": "r2SCAN", "self-consistent": false}}, "method": {"name": "magnetocrystalline anisotropy, for the crystal as relaxed in r²SCAN", "program": "dft"}, "notes": ["The remaining notes are on the crystal's structure and ground state.", "A real form can lie above another if it is made at high pressure or temperature. DFT can also misrank two forms, as r²SCAN puts rutile above anatase, and hcp Co above bcc.", "r²SCAN leaves the 4f electron of trivalent Ce at the Fermi level, which can make an insulator a metal. A partly filled 4f shell has several states in r²SCAN, and a calculation can end in one that is up to 0.1 eV per atom above the lowest.", "r²SCAN can give a metal moments that are too large, or that the real one lacks, and can choose the wrong order."], "caution": "The crystal's structure or ground state is in some doubt; see the notes after the results.", "structure": {"cell": {"a": 7.205}, "sites": [["Ce", "4a", 0, 0, 0], ["Ag", "4b", 0.5, 0.5, 0.5], ["Cd", "8c", 0.25, 0.25, 0.25]], "relaxed_in": "r²SCAN", "starting_structure": "a calculated one from the Materials Project"}, "ground_state": {"method": "r²SCAN", "program": "dft", "energy_above_hull_meV_per_atom": 65, "magnetic_order": "antiferromagnetic", "kind_of_order_is_decided_in_this_method": false}, "notes_on_the_results": {"notes": ["The anisotropy is not settled, since the spins' response to spin–orbit coupling could not be solved.", "The remaining notes are on the crystal's structure and ground state.", "The crystal lies 65 meV per atom above another structure of this formula, one from Alexandria in space group Cmcm.", "The magnetic order is undecided, since the lowest states are too close to rank with confidence."]}, "run_times": {"this_calculation": ["r²SCAN single point with force-theorem magnetic anisotropy, stopped by an error (16 atoms, 5×5×5 k-mesh, spin-polarised): 69 s on 16 vCPUs (AMD EPYC)."]}}